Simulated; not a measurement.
{"formula": "Ni13Zn3", "space_group": "Amm2", "property": "Bader charges", "method": {"name": "r²SCAN, with Bader's analysis of the density", "program": "our DFT code", "known_error": "In our tests on over 100 crystals, our DFT code's and VASP's mean charges of an element differed by 0.01 e in the median, and by about 0.3 e at most, in perchlorates, where our DFT code's match a calculation with all the electrons."}, "notes": ["Sites are numbered by element in the order of the structure's list, and are given only where an element's atoms differ by 0.05 e or more.", "A Bader charge is not an oxidation state: in a salt it's usually smaller, and in an alloy it also counts how the atoms share the space.", "Our own script averages the atoms' charges, and gives any maximum of the density on a bond between two like atoms of a non-metal or metalloid to those atoms.", "Electrons between the atoms, as in an electride, count as an atom's unless the density has a maximum there.", "The remaining notes are on the crystal's structure and ground state.", "r²SCAN can give a metal moments that are too large, or that the real one lacks, and can choose the wrong order."], "values": {"mean_charges_e": {"Ni": -0.07, "Zn": 0.28}, "charges_of_unlike_sites_e": {"Ni1": -0.04, "Ni2": -0.06, "Ni3": -0.06, "Ni4": 0.0, "Ni5": -0.06, "Ni6": -0.11, "Ni7": -0.09}, "mean_basin_volumes_Å3": {"Ni": 11.0, "Zn": 10.6}}, "structure": {"cell": {"a": 7.078, "b": 6.962, "c": 7.079}, "sites": [["Ni", "2a", 0, 0, 0], ["Ni", "2a", 0, 0, 0.4892], ["Ni", "2b", 0.5, 0, 0.003], ["Ni", "4c", 0.2473, 0, 0.2439], ["Ni", "4d", 0, 0.2463, 0.2463], ["Ni", "4e", 0.5, 0.2492, 0.2431], ["Ni", "8f", 0.247, 0.2486, 0.9962], ["Zn", "2b", 0.5, 0, 0.488], ["Zn", "4c", 0.2463, 0, 0.7486]], "relaxed_in": "r²SCAN", "starting_structure": "a calculated one from the Alexandria database"}, "ground_state": {"method": "r²SCAN", "program": "our DFT code", "energy_above_hull_meV_per_atom": 29, "magnetic_order": "ferromagnetic"}, "run_times": {"this_property": ["Our DFT code, r²SCAN single point with Bader charges (16 atoms, 500 k-points, spin-polarised): 1.7 min on 16 vCPUs (AMD EPYC)."]}}